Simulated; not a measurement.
{"formula": "C4H12CoO9", "space_group": "Cc", "property": "refractive index and optical absorption", "method": {"name": "r²SCAN+U+rVV10 by independent particles, moved to HSE06's gap, without excitons, local fields, phonons or spin–orbit coupling", "program": "dft", "known_error": "We have no test on magnets, and in our tests on 54 other crystals with direct gaps over 1.2 eV, it missed the refractive index measured below the gap by 3% on average."}, "notes": ["In a magnet one shift for all transitions is crude, and those within an ion's own shell, which colour many such crystals, are missing. Local fields would lower the index and the absorption most for light polarised perpendicular to its chains.", "The onsets share the error of HSE06's gap. In our tests on 44 magnetic insulators of 3d metals, HSE06 missed the measured gap, mostly an edge of absorption, by 0.7 eV on average, and was usually too wide.", "Coordinates of k are in the reciprocal axes of the conventional cell.", "The remaining notes are on the crystal's structure and ground state.", "In our tests on oxides, the gap in r²SCAN with a U missed measured ones by 0.5 eV on average, and was about as often too wide as too narrow.", "r²SCAN+U+rVV10 can choose the wrong magnetic order, or give one to a crystal that really has none.", "With a U, an order of the d orbitals can distort a crystal far more than it really does."], "caution": "The crystal's structure or ground state is in some doubt; see the notes after the results.", "values": {"refractive_index_at_long_wavelengths": 1.63, "electronic_permittivity": 2.66, "refractive_index_at_589_nm": 1.66, "refractive_index_at_589_nm_by_polarisation": {"at 39° from a": 1.58, "along b": 1.68, "at 33° from c": 1.71}, "birefringence_at_long_wavelengths": 0.127, "birefringence_at_589_nm": 0.136, "abbe_number": 30, "onset_of_direct_absorption_at_1_per_μm_eV": 4.16, "onset_above_band_gap_eV": 0.09, "onset_of_direct_absorption_at_10_per_μm_eV": 4.22, "direct_absorption_at_589_nm_per_μm": 0, "efficiency_of_an_ideal_solar_cell_0.5_μm_thick_by_direct_absorption_percent": 0.0}, "structure": {"cell": {"a": 5.165, "b": 12.842, "c": 13.126, "beta": 95.36}, "sites": [["Co", "4a", 0, 0.0291, 0], ["H", "4a", 0.0118, 0.3013, 0.7911], ["H", "4a", 0.0337, 0.428, 0.5919], ["H", "4a", 0.1085, 0.3526, 0.9616], ["H", "4a", 0.1641, 0.2096, 0.0667], ["H", "4a", 0.1694, 0.1365, 0.1643], ["H", "4a", 0.2238, 0.4838, 0.1469], ["H", "4a", 0.2755, 0.0187, 0.3535], ["H", "4a", 0.3295, 0.365, 0.3357], ["H", "4a", 0.3343, 0.2915, 0.4332], ["H", "4a", 0.3878, 0.1478, 0.5373], ["H", "4a", 0.4687, 0.0683, 0.9091], ["H", "4a", 0.4871, 0.1975, 0.7092], ["C", "4a", 0.0971, 0.1308, 0.6773], ["C", "4a", 0.2135, 0.2902, 0.7768], ["C", "4a", 0.2855, 0.2086, 0.7237], ["C", "4a", 0.4012, 0.3686, 0.8226], ["O", "4a", 0.1174, 0.1184, 0.2877], ["O", "4a", 0.1708, 0.0823, 0.6002], ["O", "4a", 0.2069, 0.459, 0.5967], ["O", "4a", 0.2195, 0.1402, 0.0932], ["O", "4a", 0.281, 0.3613, 0.407], ["O", "4a", 0.2954, 0.0375, 0.9047], ["O", "4a", 0.3257, 0.4187, 0.8984], ["O", "4a", 0.3819, 0.3832, 0.2126], ["O", "4a", 0.499, 0.1936, 0.4996]], "relaxed_in": "r²SCAN+U+rVV10 (U = 2.3 eV on Co)", "starting_structure": "a measured one from the Crystallography Open Database"}, "ground_state": {"method": "r²SCAN+U+rVV10", "program": "dft", "energy_above_hull_meV_per_atom": 81, "magnetic_order": "ferromagnetic", "kind_of_order_is_decided_in_this_method": false}, "notes_on_the_results": {"notes": ["Every transition is moved up by 0.96 eV, which makes the least direct gap 4.07 eV, as in HSE06. That is also its band gap, to within 0.02 eV.", "The transition across r²SCAN+U+rVV10's least direct gap, at the zone-boundary point k = (0.5, 0.5, 0), is forbidden or nearly so: its Kane energy 2|p|²/m is under 0.01 eV. The first transition at that point whose mean Kane energy is 1 eV or more lies 1.59 eV higher.", "Some polarisation reaches 1 per μm at 4.14 eV, and at 4.84 eV all of them do, a spread of 0.71 eV. The first polarisation lies along b and the last at 8° from a, 90° apart. In between, the strongest absorption falls back to 0.48 per μm, at 4.38 eV.", "Up to 11 eV, the mean ε₂, smoothed by 0.1 eV, has 5 peaks, of which the lowest in energy and the most prominent are 0.76 at 4.3 eV, 1.8 at 5.1 eV, 2.3 at 5.6 eV and 1.8 at 8.4 eV.", "The remaining notes are on the crystal's structure and ground state.", "Its volume ends 7% smaller than in the measured structure from which it began. The calculation leaves out thermal and zero-point expansion.", "The crystal's structure is within 0.1 Å of space group C2/c.", "The crystal's relaxation began in space group C2/c with 52 atoms in the primitive cell, and didn't keep that symmetry.", "The magnetic order is undecided, since the lowest states are too close to rank with confidence."]}, "run_times": {"this_property": ["HSE06 single point with band energies (52 atoms, 12 k-points, bands at 5 k-points, spin-polarised): 1.8 min on 16 vCPUs (AMD EPYC).", "r²SCAN+U+rVV10 single point with independent-particle optics (52 atoms, 96 k-points, 226 bands, k·p interpolation between the k-points, spin-polarised): 3.4 min on 16 vCPUs (AMD EPYC).", "r²SCAN+U+rVV10 single point with independent-particle optics (52 atoms, 96 k-points, 1 k-point for the optics, 80 empty bands, spin-polarised): 3.7 min on 16 vCPUs (AMD EPYC).", "Together these used 2.4 vCPU-hours."]}}